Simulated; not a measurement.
{"formula": "InAl(BO3)2", "space_group": "R-3", "property": "Seebeck coefficient against doping and temperature", "of": {"carriers": "holes"}, "method": {"name": "Boltzmann equation at a constant relaxation time, on HSE06's bands with spin–orbit coupling, as our own script fitted them to its levels and r²SCAN's", "program": "The DFT code and BoltzTraP2 26.3.1", "known_error": "In our only tests with gaps over 1 eV in r²SCAN, on three oxides and TiCoSb, whose gaps reach 2.2 eV, it fell short of all 14 measured coefficients, typically by a third."}, "notes": ["BoltzTraP2 interpolated the bands from 295 k-points that symmetry leaves distinct, and misses further points near the edges by about 2 meV.", "Each mass is that of one parabolic band with as many holes and the same conductivity or Seebeck coefficient.", "The values without an axis are for grains of all orientations side by side.", "While one sign of carrier conducts, the coefficient depends on how the relaxation time changes with energy, and not on its length. The second set of values has scattering in proportion to the density of states, which in doped crystals missed measurements by more, nearly always falling short, and sometimes had the wrong sign.", "Doping only moves the Fermi level in the static crystal's bands, which is crude at 10²¹ per cm³. Phonon drag and polarons are left out, and whether the crystal can be so doped or so heated isn't calculated.", "The remaining notes are on the crystal's structure and ground state.", "The gap in r²SCAN is typically 20 to 30% too narrow, by our tests."], "caution": "Some of these results are doubtful; see the notes after them.", "structure": {"cell": {"a": 4.647, "c": 14.637}, "sites": [["In", "3a", 0, 0, 0], ["Al", "3b", 0, 0, 0.5], ["B", "6c", 0, 0, 0.2421], ["O", "18f", 0.0233, 0.387, 0.9103]], "relaxed_in": "r²SCAN", "starting_structure": "a calculated one, made by putting other elements into a structure from the Materials Project or the Crystallography Open Database and relaxing it with the learned potential PET-OMat"}, "values": {"net_doping_per_cm3": [1e+18, 1e+19, 1e+20, 1e+21], "seebeck_coefficient_microvolt_per_K": {"300 K": [784, 586, 389, 203], "600 K": [862, 664, 466, 269], "900 K": [893, 695, 496, 298]}, "seebeck_coefficient_with_scattering_by_density_of_states_microvolt_per_K": {"300 K": [711, 513, 317, 141], "600 K": [823, 625, 427, 237], "900 K": [872, 674, 476, 280]}, "seebeck_coefficient_by_axis_microvolt_per_K": {"a": {"300 K": [786, 588, 391, 205], "600 K": [863, 665, 466, 270], "900 K": [892, 694, 495, 297]}, "c": {"300 K": [775, 577, 380, 197], "600 K": [861, 662, 464, 269], "900 K": [897, 699, 501, 303]}}, "conductivity_over_relaxation_time_1e18_per_ohm_m_s": {"300 K": [0.0089, 0.089, 0.88, 8.5], "600 K": [0.0074, 0.074, 0.74, 7.2], "900 K": [0.0064, 0.064, 0.64, 6.3]}, "conductivity_over_relaxation_time_by_axis_1e18_per_ohm_m_s": {"a": {"300 K": [0.01, 0.1, 1.0, 9.9], "600 K": [0.0087, 0.087, 0.86, 8.5], "900 K": [0.0074, 0.074, 0.74, 7.3]}, "c": {"300 K": [0.0062, 0.062, 0.61, 5.7], "600 K": [0.0049, 0.049, 0.49, 4.8], "900 K": [0.0043, 0.043, 0.43, 4.2]}}, "fermi_level_below_the_valence_band_top_eV": {"300 K": [-0.17, -0.11, -0.05, 0.02], "600 K": [-0.4, -0.28, -0.16, -0.04], "900 K": [-0.65, -0.47, -0.29, -0.1]}, "conductivity_mass_in_electron_masses": {"300 K": [3.2, 3.2, 3.2, 3.3], "600 K": [3.8, 3.8, 3.8, 3.9], "900 K": [4.4, 4.4, 4.4, 4.5]}, "seebeck_mass_in_electron_masses": {"300 K": [9.5, 9.5, 9.5, 9.9], "600 K": [8.7, 8.7, 8.7, 8.6], "900 K": [7.4, 7.4, 7.3, 7.2]}, "highest_power_factor_over_relaxation_time_1e10_W_per_m_K2_s": {"300 K": 35, "600 K": 52, "900 K": 56}, "doping_at_that_power_factor_per_cm3": {"300 K": 1e+21, "600 K": 1e+21, "900 K": 1e+21}, "seebeck_coefficient_at_that_power_factor_microvolt_per_K": {"300 K": 203, "600 K": 269, "900 K": 298}, "gap_of_these_bands_eV": 6.0}, "ground_state": {"method": "r²SCAN", "program": "dft", "energy_above_hull_meV_per_atom": 0, "magnetic_order": "none"}, "notes_on_the_results": {"notes": ["The bands are r²SCAN's, corrected by a fit to HSE06's own levels at 62 k-points. Near the edges the fit misses a point that is left out of it by about 2 meV, on average.", "The bands have a gap of 6.00 eV, against a gap of 4.84 eV in r²SCAN with spin–orbit coupling.", "Within 0.3 eV of their top, the valence bands have maxima at the zone-boundary point k = (0.5, 0, 0.5) (3 valleys), at Γ (one valley, shared by 2 bands, 0.06 eV lower) and at a point near k = (0.62, −0.31, 0.44) (6 valleys, 0.18 eV lower). Here k is in the reciprocal axes of the conventional cell. Valleys with a barrier of under 15 meV between them count as one.", "The highest power factor is sought among the dopings of 10¹⁷ to 10²¹ per cm³ that give the coefficient the carriers' own sign, and leave the Fermi level within 0.5 eV of the gap. At 300, 600 and 900 K it is still rising at one of those limits."]}, "run_times": {"this_property": ["r²SCAN+SOC single point with band energies, 5 runs (10 atoms, 100 k-points): from 6 s (bands at 18 k-points) to 13 s (bands at 120 k-points) on 16 vCPUs (Intel Xeon), summing to 50 s.", "r²SCAN+SOC single point with band energies (10 atoms, 100 k-points, bands at 8 k-points): 17 s on 4 vCPUs (Intel Xeon).", "Gaussian-process model of a hybrid's correction to the bands, 3 runs: 1 to 2 s each on 4 vCPUs (AMD EPYC), summing to 5 s.", "HSE06+SOC single point with band energies, 2 runs (10 atoms, 4×4×4 k-mesh, light settings): 43 s (bands at 20 k-points) and 46 s (bands at 28 k-points) on 16 vCPUs (Intel Xeon).", "BoltzTraP2, band interpolation and Boltzmann transport (10 atoms, 6 bands, 295 irreducible k-points): 10 s on 4 vCPUs (AMD EPYC).", "BoltzTraP2, band interpolation and search for valleys (10 atoms, 6 bands, 295 irreducible k-points): 6 s on 4 vCPUs (AMD EPYC).", "Together these used 40 vCPU-minutes."]}}